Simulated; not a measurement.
{"material": "Pd₃P on CdSe(000-1)", "family": "metallic compounds on III–V and II–VI semiconductors", "design": {"semiconductor": "CdSe", "face": "(000-1)", "contact": "Pd3P"}, "method": "Our DFT code. The contact is strained by up to 7% to fit the semiconductor's face, in up to eight orientations. For each, the learned potential PET-MAD searches where the two crystals end and how their outer atoms lie. Cells are ranked by its interface energy plus its energy for straining 1 nm of the contact. The lowest four, of those within 0.4 J/m² of the lowest, are relaxed in r²SCAN with PAW at 480 eV. Each alternates semiconductor and contact, with no vacuum and two interfaces, which are searched separately. Unless the face is polar, its barrier is the mean of the two. The electrostatic potential in the semiconductor's middle places the bulk's HSE06 band edges against r²SCAN's Fermi level, and the result is the mean over the cells. A cell's k-mesh is shifted to leave out the zone's centre and its other high-symmetry points, so that r²SCAN's narrow gap holds the Fermi level back less. VASP supplied the edges' small steps from the k-mesh to the true extrema, and the valence edge's rise by spin–orbit coupling.", "check_against_measurements": {"summary": "This method failed its comparison with measurements on such contacts. Against 47 published barriers of cleanly laid contacts on III–V crystals, nearly all pure metals and two on an antimony-covered face, it was 0.30 eV off (root mean square), and 0.19 eV too low on average. The difference between two contacts on one crystal was 0.22 eV off, which is worse than the 0.17 eV of predicting none, though the difference between two semiconductors under one metal did beat that. These compounds, the ordered alloys and interface energies are unchecked. So these values are this method's, and aren't known to be a real contact's.", "properties": {}}, "no_result": "1 of its 1 cells gave no result, as their electrons didn't reach self-consistency, their distances or energies were impossible, or their runs were lost.", "run_times": ["structure search with the learned potential PET-MAD (271 atoms): 1,219 s on 16 vCPUs (Intel Xeon).", "r²SCAN relaxation in our DFT code (271 atoms): 719 s on 60 vCPUs (AMD EPYC).", "a step, with no result as it stopped with an error, 2 runs: 11 to 12 s each on 60 vCPUs (Intel Xeon)."]}